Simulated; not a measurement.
{"step": "ScHBr2* + H* → ScBr2* + H2*", "face": "Al₃Sc(111)", "about": "Part of a network of reactions for the thermal atomic layer deposition of Al3Sc on itself. The slab was cut from the crystal at rev-vdW-DF2's lattice (a = 4.094 Å), and is 7.3 Å thick, with its lowest 50% of atoms held and Al and Sc outermost. In rev-vdW-DF2 it had the lowest surface energy of 9 endings of 5 low-index faces that aren't polar, each in its smallest cell, at chemical potentials midway between those of the film's equilibria with its two neighbouring solids. In rev-vdW-DF2's tests of this slab with Cl, CO and an adatom, a finer k-mesh than the energies' moved an energy of adsorption by up to 0.03 eV (2.3%), a wider cell (where the site was the same) by 0.04 eV (2.8%), and more held layers by 0.11 eV (7.6%), where the percentages are of those energies' mean size.", "method": "Plane-wave PAW DFT in our DFT code. rev-vdW-DF2 made the structures and vibrations, from starts that learned potentials proposed, and r²SCAN+rVV10, optB88-vdW and RPBE are single points on those structures. optB88-vdW is close kin to rev-vdW-DF2, so their agreement shows little, and RPBE has no dispersion, so it binds large fragments too weakly. A star marks what is adsorbed. Each fragment is alone in its cell on a clean face, where a film that grows is crowded and rough. Energies are electronic, with no zero-point energy unless they say so. The slab is Al48Sc16, with its lowest 32 atoms held, in a cell of 1.16 nm² by 22.5 Å, with a dipole correction. Its k-mesh is 2×2 shifted for structures and 3×3 shifted for energies, which are extrapolated from a Gaussian smearing of 0.2 eV. Each energy had a search for lower electronic states. rev-vdW-DF2's also tested for a magnet, and the other methods have spin only where it found one. Wavenumbers are with the slab held still, so by the reduced mass the stretch of a bond to one of its atoms is too low, by up to about half where that atom is much the lighter. Reactants and products are each at their lowest found, and apart, from runs that aren't among those timed here. For a metal complex that any cycle doses, a whole silane, H2, O2, O3 and N2O, that is only among the forms in which it lands from the gas. Atoms count as bonded within 1.22 times the sum of their covalent radii plus 0.1 Å, and hollows of different stacking aren't told apart.", "search": "The learned potential PET-MAD began 18 scans and 40 guesses with the bonds half made, and refined the lowest, which it also tried at 24 other places. Another learned potential climbed from 32 copies of the lowest tops. DFT tried 2 of the lowest paths, and a lower one may exist. Moves between sites and conformers are taken to be faster than the step. One calculator jumped between all these structures, which is the likely cause of any warning on its trajectory's energy.", "known_errors": ["Against 15 barriers of small molecules on Ru, Rh, Ir and NiAl, derived from measurements (three are those of functionals that match molecular beams, one of them RPBE), the mean absolute error was 0.41 eV (46% of the mean size) in rev-vdW-DF2, 0.50 (55%) in r²SCAN+rVV10, 0.35 (39%) in optB88-vdW and 0.16 (18%) in RPBE. On average rev-vdW-DF2 put the 7 from the gas 0.56 eV (77%) too low, the 5 splittings on the surface 0.29 eV (31%) too low and the 3 recombinations 0.28 eV (22%) too high. In rev-vdW-DF2, 29 differences between them of over 0.2 eV (0.87 on average) were 58% off, and 86% had the right sign. So rev-vdW-DF2 missed our pass mark (0.2 eV and 25%, with differences under 50% off and 85% right in sign). RPBE met it. Trends between faces are barely tested. No measured case had a halogen, a precursor or a large ligand, or was on Mo or a silicide.", "In all 26 whole reactions that were checked against tabulated enthalpies (of metal halides, carbonyls and RuO₄), all four methods put the way from the gaseous precursor to the film too far uphill, by a mean 1.6 to 1.9 eV a molecule (47% to 57% of the mean size). Their spread doesn't show this error, and how it's shared among the steps is unknown.", "A random 162 steps were searched again on PET-MAD alone, about three times as hard and from another seed. In rev-vdW-DF2 its top was over 0.1 eV lower (about 14% of a typical barrier) in 24, and that much higher in 11. Only 10 of the lower ones were converged saddles that lead to the products, and those were at most 0.5 eV lower.", "As a test of the program alone, VASP made r²SCAN+rVV10 single points on the same structures for 1099 steps of smaller fragments without spin. Its barriers differed from our DFT code's by a mean 0.004 eV (0.6% of their mean size), and by at most 0.03."], "outcome": "The top is a saddle that was converged on DFT's forces, with a negative curvature along its mode. DFT relaxations from its two sides gave the structures before and after it. Those could stop at 0.05 eV/Å, so either may be a shelf and no true minimum. It's the highest point of a path of several stages, not all of which DFT followed.", "top_above_the_reactants_eV": {"rev-vdW-DF2": 0.86, "r²SCAN+rVV10": 0.92, "optB88-vdW": 0.9, "RPBE": 0.84, "range": "0.08 eV, 9% of their mean size (0.06 eV without RPBE)"}, "reaction_energy_eV": {"rev-vdW-DF2": 0.5, "r²SCAN+rVV10": 0.58, "optB88-vdW": 0.53, "RPBE": 0.37, "range": "0.21 eV, 42% of their mean size (0.08 eV without RPBE)", "signs": "agree"}, "rates": {"about": "By transition-state theory, at kT/h over the highest in free energy of the top and the two sides, with no tunnelling, diffusion or count of equivalent paths. Where two fragments meet, a constant is per site, and is to be multiplied by both coverages. The adsorbate's atoms vibrate harmonically on a rigid slab, with imaginary modes and those under 50 cm⁻¹ raised to that, which understates the entropy of what is loosely bound.", "°C": [200, 300, 400], "forward": {"rev-vdW-DF2_zero_point_change_to_the_top_eV": -0.04, "rev-vdW-DF2_prefactor_over_the_top_at_300_°C_per_s": "1.2e+13", "log10_rate_constant_per_s": {"rev-vdW-DF2": [4.3, 5.9, 7.0], "r²SCAN+rVV10": [3.6, 5.3, 6.5], "optB88-vdW": [3.9, 5.5, 6.7], "RPBE": [4.5, 6.0, 7.1], "range": [0.9, 0.7, 0.6], "range_without_RPBE": [0.7, 0.6, 0.5]}}, "backward": {"rev-vdW-DF2_zero_point_change_to_the_top_eV": -0.1, "rev-vdW-DF2_prefactor_over_the_top_at_300_°C_per_s": "1.2e+12", "log10_rate_constant_per_s": {"rev-vdW-DF2": [9.4, 9.8, 10.1], "r²SCAN+rVV10": [9.5, 10.0, 10.3], "optB88-vdW": [9.2, 9.7, 10.0], "RPBE": [8.2, 8.9, 9.3], "range": [1.3, 1.1, 1.0], "range_without_RPBE": [0.3, 0.3, 0.3]}}}, "in_rev-vdW-DF2": {"apart": {"ScHBr2*": "Sc to 3 Al and 2 Sc; Br to 1 Sc (×2); H to 1 Al and 1 Sc", "H*": "H to 2 Al and 1 Sc", "ScBr2*": "Sc to 3 Al and 2 Sc; Br to 1 Sc (×2)", "H2*": "H to 1 Sc (×2)"}, "along_the_path": {"before": {"eV_against_the_top_on_the_structures_mesh": -0.59, "parting_Sc1–H4_Å": 2.11, "forming_H4–H5_Å": 2.1, "bonded": "Sc to 3 Al and 3 Sc; Br to 1 Sc (×2); H to 1 Al and 1 Sc (×2)"}, "top": {"eV_against_the_top_on_the_structures_mesh": 0.0, "parting_Sc1–H4_Å": 2.05, "forming_H4–H5_Å": 1.03, "bonded": "Sc to 3 Al and 1 Sc; Br to 1 Sc (×2); H to 1 Sc"}, "after": {"eV_against_the_top_on_the_structures_mesh": -0.27, "parting_Sc1–H4_Å": 2.23, "forming_H4–H5_Å": 0.78, "bonded": "Sc to 3 Al and 2 Sc; Br to 1 Sc (×2)"}}, "at_the_top": {"bonds_to_the_slab_Å": {"Sc1–Al(s)": [2.83, 2.85, 2.85], "Sc1–Sc(s)": [3.71], "Br2–Sc(s)": [2.79], "Br3–Sc(s)": [2.78], "H4–Sc(s)": [2.1]}, "own_bonds_Å": {"Sc1–Br2": 2.62, "Sc1–Br3": 2.62, "Sc1–H4": 2.05, "Sc1–H5": 2.07}, "bader_charge_e": -0.65, "bader_charges_e": {"Sc1": 1.43, "Br2": -0.68, "Br3": -0.69, "H4": -0.4, "H5": -0.32}, "work_function_eV": {"clean": 4.43, "with_it": 4.54}, "d_band_centre_of_the_bonded_atoms_when_clean_eV": 1.95, "largest_move_of_a_slab_atom_Å": 0.33, "wavenumbers_cm-1": "588i 37 40 65 86 95 106 173 226 244 414 607 825 1151 1346", "structure_Å": "Sc1 0.00 0.00 1.89; Br2 2.21 -1.13 2.73; Br3 -2.15 -1.24 2.72; H4 0.83 1.80 1.34; H5 0.11 2.06 2.03; Sc(s) 0.04 3.17 -0.03; Al(s) 0.04 -1.89 -0.24; Al(s) -1.62 0.88 -0.26; Al(s) 1.66 0.86 -0.26; Sc(s) 2.87 -1.69 0.07; Sc(s) -2.82 -1.70 0.06"}}, "run_times": ["a search for a fragment's poses with the learned potential PET-MAD (68 atoms): 351 s on 16 vCPUs (AMD EPYC).", "a search for a step's saddles with the learned potential PET-MAD (69 atoms): 1,168 s on 16 vCPUs (AMD EPYC).", "rev-vdW-DF2 search for a saddle and its ends in our DFT code, with the learned potential PET-MAD choosing the steps (69 atoms): 770 s on 16 vCPUs (AMD EPYC).", "rev-vdW-DF2 relaxation of a slab in our DFT code (64 atoms): 17 s on 16 vCPUs (AMD EPYC).", "rev-vdW-DF2 single point on a slab in our DFT code, with a search for lower electronic states, 3 runs (64 to 69 atoms): 12 to 188 s each on 16 vCPUs (AMD EPYC).", "r²SCAN+rVV10 single point on a slab in our DFT code, with a search for lower electronic states, 2 runs (64 to 69 atoms): 69 to 71 s each on 16 vCPUs (AMD EPYC).", "optB88-vdW single point on a slab in our DFT code, with a search for lower electronic states, 2 runs (64 to 69 atoms): 24 to 29 s each on 16 vCPUs (AMD EPYC).", "RPBE single point on a slab in our DFT code, with a search for lower electronic states, 2 runs (64 to 69 atoms): 20 to 25 s each on 16 vCPUs (AMD EPYC).", "searches for saddles and their ends with a learned potential, and not DFT (69 atoms): 35 s on one shared H100.", "rev-vdW-DF2 force constants of an adsorbate by finite differences in our DFT code (69 atoms): 179 s on 16 vCPUs (AMD EPYC)."]}